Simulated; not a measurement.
{"formula": "HfO2", "space_group": "P2_1/c", "property": "a dopant's or impurity's charge states, levels and formation energy", "of": {"defect": "Mo on Hf's site"}, "series": ["Guests on Hf's site in HfO2 (P2_1/c)", "Mo on Hf's site in different crystals"], "results": {"r²SCAN": {"method": {"name": "r²SCAN supercell at one k-point, searched from several starting structures in PBEsol, corrected for its size, and set against HSE06's band edges, with the energies of the states that are stable or nearly so from a larger supercell of 144 atoms", "program": "VASP 6.6.1 for the supercells and the alignment of the band edges, and our DFT code for the host's permittivities, gap in HSE06 and competing phases, with our own scripts for the search, the relaxations and the size correction", "known_error": "As it's run here, against 33 measured levels of 4d and 5d metals on a site (21 in Si or Ge), this method was 0.18 eV off on average, or 14% of the gap (35% at worst), and mostly too high, where guessing mid-gap is 26% off. Any that it didn't find in the gap (5) count as at its edge. That passed our mark. The tests of the method as it's run here weren't blind: the calculation, and our rules for which values count, were refined after results on those cases had been seen, though nothing was fitted to them. Formation energies were checked only for 8 interstitial 3d metals in Si, and were 0.43 eV (16%) from measured ones on average, and mostly too low.", "formation_energies": "They are VASP's, all lowered by 0.30 eV, which is our DFT code's difference from it on single points at a charge of 0, each with its own elements. That is because VASP's PAW files here are lighter. At a charge of −4 the shifted energy still lies about 0.13 eV below our DFT code's. The codes' difference can change with the guest's valence and bonds, so at another charge most of that shift may not apply."}, "values": {"host_band_gap_in_HSE06_eV": 5.68, "stable_charges": [2, 1, 0, -1, -4], "further_charges_may_be_stable": true, "transition_levels": [{"charges": "+2/+1", "above_valence_band_eV": 2.11, "below_conduction_band_eV": 3.58}, {"charges": "+1/0", "above_valence_band_eV": 2.66, "below_conduction_band_eV": 3.03}, {"charges": "0/-1", "above_valence_band_eV": 3.94, "below_conduction_band_eV": 1.74}, {"charges": "-1/-4", "above_valence_band_eV": 5.5, "below_conduction_band_eV": 0.18}], "formation_energy_with_fermi_level_at_valence_band_top_eV": {"+2": -4.03, "+1": -1.92, "0": 0.74, "-1": 4.68, "-2": 10.24, "-3": 15.69, "-4": 21.18}, "formation_energy_with_fermi_level_in_mid_gap_eV": 0.74, "growth_for_these_energies": {"favours_the_defect": "most", "chemical_potentials_from_elements_at_0_K_eV": {"Mo": 0.0, "Hf": -5.07}, "in_equilibrium_with": ["solid MoO₂ from the Materials Project"]}, "unpaired_electrons": {"+2": 0, "+1": 1, "0": 2, "-1": 3, "-4": 0}, "capture_of_a_carrier": {"charge_before": 1, "captures": "electron", "zero_phonon_line_eV": 3.03, "relaxation_energy_eV": 0.97, "mean_phonon_energy_meV": 78, "huang_rhys_factor": 12.4, "classical_barrier_to_nonradiative_capture_eV": 1.1, "emission_peak_if_radiative_eV": 2.06, "emission_width_at_300_K_eV": 0.68}}, "bader_charges": {"method": "Bader's partition of r²SCAN's density in our DFT code, on VASP's structures and spins, in units of e. They are usually much smaller than formal charges.", "by_the_cell's_charge": {"+2": {"guest": 2.86, "atom_that_it_replaces": 2.73, "nearest_neighbours": [{"element": "O", "count": 6, "mean_charge": -1.21, "in_the_perfect_crystal": -1.36}]}, "+1": {"guest": 2.6, "atom_that_it_replaces": 2.73, "nearest_neighbours": [{"element": "O", "count": 7, "mean_charge": -1.27, "in_the_perfect_crystal": -1.37}]}, "0": {"guest": 2.32, "atom_that_it_replaces": 2.73, "nearest_neighbours": [{"element": "O", "count": 7, "mean_charge": -1.31, "in_the_perfect_crystal": -1.37}]}, "−1": {"guest": 1.94, "atom_that_it_replaces": 2.73, "nearest_neighbours": [{"element": "O", "count": 6, "mean_charge": -1.33, "in_the_perfect_crystal": -1.36}]}, "−4": {"guest": 0.89, "atom_that_it_replaces": 2.73, "nearest_neighbours": [{"element": "O", "count": 5, "mean_charge": -1.32, "in_the_perfect_crystal": -1.36}]}}}, "second_code": {"method": "Our DFT code repeated the stable states in r²SCAN as single points on VASP's structures and spins, with its own PAW files and its own energies of the elements. It then searched each for a lower electronic state, with the spin free and the atoms held. The structures, the band edges, any change in a larger supercell and any hydrogen-like estimate are taken from the first calculation, so those aren't checked.", "levels_above_valence_band": {"(+2/+1)": {"VASP_eV": 2.11, "dft_eV": 2.15, "difference_as_percent_of_the_gap": 0.8}, "(+1/0)": {"VASP_eV": 2.66, "dft_eV": 2.71, "difference_as_percent_of_the_gap": 0.9}, "(0/−1)": {"VASP_eV": 3.94, "dft_eV": 4.01, "difference_as_percent_of_the_gap": 1.3}, "(−1/−4)": {"VASP_eV": 5.5, "dft_eV": 5.52, "difference_as_percent_of_the_gap": 0.4}}, "formation_energy_from_the_elements_in_mid_gap": {"VASP_eV": 6.11, "dft_eV": 5.81, "difference_as_percent": -5.0}, "search_by_charge": {"+2": "It found no state more than 0.05 eV lower.", "+1": "It found no state more than 0.05 eV lower.", "0": "It found no state more than 0.05 eV lower.", "−1": "It found no state more than 0.05 eV lower.", "−4": "It found no state more than 0.05 eV lower."}}, "g0w0": {"method": "Our DFT code ran G₀W₀ from r²SCAN, without spin–orbit coupling, on the host's own cell, with a k-mesh of 3×3×3, and on the defect's closed shells, with the supercell's 72 sites and one k-point. A closed shell's quasiparticle gives the level with the atoms held, and our own code corrects that for the cell's size, taking its charge as a point. VASP's energy of the relaxation that follows is added where an electron leaves, and subtracted where one arrives. A level that takes several electrons at once is the mean of its steps. These levels weren't converged in the cell's size or checked against measurements, and a d or f level can depend strongly on the functional from which G₀W₀ starts.", "host's_gap_eV": 6.11, "levels": {"(+2/+1)": {"r²SCAN's_level_as_percent_of_HSE06's_gap": 37, "G₀W₀'s_level_above_its_valence_band_eV": 2.06, "as_percent_of_its_gap": 34, "steps": [{"from_charge": 2, "to_charge": 1, "G₀W₀'s_level_with_the_atoms_held_eV": 2.88, "r²SCAN's_relaxation_energy_eV": 0.83, "change_in_a_larger_supercell_eV": 0.01}]}}}}, "HSE06": {"method": {"name": "HSE06 supercell at one k-point, with the atoms relaxed from where r²SCAN left them after a search in PBEsol, and corrected for its size, with r²SCAN's changes of energy in a larger supercell of 144 atoms", "program": "Our DFT code, after the semilocal runs in VASP 6.6.1, with our own scripts for the search, the relaxations and the size correction", "known_error": "As it's run here, against 33 measured levels of 4d and 5d metals on a site (21 in Si or Ge), this method was 0.12 eV off on average, or 10% of the gap (32% at worst), and mostly too high, where guessing mid-gap is 26% off. Any that it didn't find in the gap (6) count as at its edge. That passed our mark. The tests of the method as it's run here weren't blind: the calculation, and our rules for which values count, were refined after results on those cases had been seen, though nothing was fitted to them."}, "values": {"host_band_gap_eV": 5.72, "stable_charges": [2, 1, 0, -1, -4], "further_charges_may_be_stable": true, "transition_levels": [{"charges": "+2/+1", "above_valence_band_eV": 1.99, "below_conduction_band_eV": 3.74}, {"charges": "+1/0", "above_valence_band_eV": 2.61, "below_conduction_band_eV": 3.12}, {"charges": "0/-1", "above_valence_band_eV": 3.98, "below_conduction_band_eV": 1.75}, {"charges": "-1/-4", "above_valence_band_eV": 5.7, "below_conduction_band_eV": 0.02}], "capture_of_a_carrier": {"charge_before": 1, "captures": "electron", "zero_phonon_line_eV": 3.12, "relaxation_energy_eV": 1.07, "mean_phonon_energy_meV": 81, "huang_rhys_factor": 13.2, "classical_barrier_to_nonradiative_capture_eV": 0.98, "emission_peak_if_radiative_eV": 2.05, "emission_width_at_300_K_eV": 0.73}}}, "DD-RSH-CAM": {"method": {"name": "DD-RSH-CAM supercell at one k-point, with the atoms relaxed from where r²SCAN left them after a search in PBEsol, and corrected for its size, with r²SCAN's changes of energy in a larger supercell of 144 atoms", "program": "Our DFT code, after the semilocal runs in VASP 6.6.1, with our own scripts for the search, the relaxations and the size correction", "known_error": "As it's run here, against 31 measured levels of 4d and 5d metals on a site (21 in Si or Ge), this method was 0.17 eV off on average, or 13% of the gap (32% at worst), and mostly too high, where guessing mid-gap is 25% off. Any that it didn't find in the gap (6) count as at its edge. That passed our mark. It gave no value for 2 more. The tests of the method as it's run here weren't blind: the calculation, and our rules for which values count, were refined after results on those cases had been seen, though nothing was fitted to them."}, "values": {"host_band_gap_eV": 6.84, "stable_charges": [2, 1, 0, -1, -4], "further_charges_may_be_stable": true, "transition_levels": [{"charges": "+2/+1", "above_valence_band_eV": 2.44, "below_conduction_band_eV": 4.4}, {"charges": "+1/0", "above_valence_band_eV": 3.05, "below_conduction_band_eV": 3.79}, {"charges": "0/-1", "above_valence_band_eV": 4.48, "below_conduction_band_eV": 2.37}, {"charges": "-1/-4", "above_valence_band_eV": 6.58, "below_conduction_band_eV": 0.26}], "capture_of_a_carrier": {"charge_before": 1, "captures": "electron", "zero_phonon_line_eV": 3.79, "relaxation_energy_eV": 1.17, "mean_phonon_energy_meV": 84, "huang_rhys_factor": 13.9, "classical_barrier_to_nonradiative_capture_eV": 1.46, "emission_peak_if_radiative_eV": 2.62, "emission_width_at_300_K_eV": 0.77}}}}, "agreement": "The functionals r²SCAN, HSE06 and DD-RSH-CAM agree that this defect can turn positive (a donor level) or negative (an acceptor level), and that it is stable at a charge of +2, +1, 0, −1 and −4. A level counts here however deep it is, and needn't dope the crystal. Further charges may be stable in each. Of the levels that can be compared, (0/−1) differs most: r²SCAN, HSE06 and DD-RSH-CAM put it 69%, 70% and 65% of the way up their gaps, and differ by 5% of the gap. These results aren't independent: the hybrids start from r²SCAN's structures and spins, or from each other's, and try no other charge, and r²SCAN takes HSE06's band edges.", "formation_energy_from_the_elements_in_mid_gap": {"about": "The guest comes from its element at 0 K, and any atom that it replaces returns to its own, so no compound limits their chemical potentials. The Fermi level is in the middle of HSE06's gap, and each method has its own lowest charge there. The elements have r²SCAN's structures and magnetic orders in each method, but for weak moments and moves worth under 0.05 eV, and any change that r²SCAN found in a larger supercell is added in each. Unless it's noted otherwise, the r²SCAN and rev-vdW-DF2 values are VASP's, shifted by our DFT code's difference from it on single points in r²SCAN. The HSE06 value comes from the same code and supercells as its levels, with no dispersion forces. The rev-vdW-DF2 value comes from single points in VASP on r²SCAN's structures and spins, at each charge within 0.5 eV of the lowest in r²SCAN. HSE06's and rev-vdW-DF2's formation energies haven't been checked against measurements. The charge in mid-gap is 0 in r²SCAN, 0 in HSE06, +1 in rev-vdW-DF2. HSE06's value rests on elemental Hf and Mo, and a hybrid is poorly suited to a metal with partly filled d bands. The shift of VASP's values is 0.30 eV downwards.", "r²SCAN": {"program": "VASP, shifted towards our DFT code", "charge": 0, "energy_eV": 5.81}, "HSE06": {"program": "our DFT code", "charge": 0, "energy_eV": 5.7, "by_charge_with_fermi_level_at_valence_band_top_eV": {"+2": 1.1, "+1": 3.09, "0": 5.7, "−1": 9.67, "−4": 26.79}}, "rev-vdW-DF2": {"program": "VASP, shifted towards our DFT code", "charge": 1, "energy_eV": 5.76}, "agreement": {"on_the_sign": "they agree", "spread_eV": 0.11, "spread_as_percent_of_the_mean_size": 2}}, "explaining_quantities": {"about": "These are for the first supercell, and the charges that came out stable, except those whose energy is only an estimate. Each functional relaxes from the last one's structure, and stops once it's predicted to gain under 8 meV more (16 in r²SCAN, after its first step), so distances may be a few hundredths of an Å off its own minimum, or still the last one's. One k-point can split bonds that should be equal, by as much as 6% for a soft centre in a narrow gap, and so a splitting of that size doesn't show a real distortion. A guest's move off its site may be false too. Orbitals are Kohn–Sham ones at the supercell's one k-point, which misses the band edges, and count from that functional's own valence-band top with no correction for the cell's charge, so they aren't transition levels. The nearest atoms needn't all be bonded.", "host_band_edges_on_r²SCAN's_structure_with_the_mean_potentials_aligned": {"r²SCAN": {"valence_band_top_eV": 0.0, "conduction_band_bottom_eV": 4.55}, "HSE06": {"valence_band_top_eV": -0.7, "conduction_band_bottom_eV": 4.98}}, "host_static_permittivity_in_r²SCAN_principal_values": [14.6, 18.2, 20.1], "r²SCAN": {"moments_and_shares": "within VASP's atomic spheres", "nearest_atoms_of_the_replaced_atom_Å": {"O": [2.04, 2.05, 2.13, 2.14, 2.16, 2.24, 2.25]}, "by_charge": {"+2": {"no_atom_moved_in_this_functional": true, "nearest_atoms_Å": {"O": [1.85, 1.87, 1.96, 2.02, 2.03, 2.19, 2.26]}, "guest_off_its_site_Å": 0.05, "largest_move_of_a_host_atom_Å": 0.2, "the_cell's_moment_μB": 0, "highest_filled_orbital": {"eV": -0.13, "percent_on_the_guest": 0}, "lowest_empty_orbital": {"eV": 1.92, "percent_on_the_guest": 72}}, "+1": {"no_atom_moved_in_this_functional": true, "nearest_atoms_Å": {"O": [1.91, 1.94, 2.02, 2.07, 2.09, 2.19, 2.27]}, "guest_off_its_site_Å": 0.05, "largest_move_of_a_host_atom_Å": 0.13, "the_cell's_moment_μB": 1, "moment_on_the_guest_μB": 0.87, "highest_filled_orbital": {"eV": 1.56, "percent_on_the_guest": 71}, "lowest_empty_orbital": {"eV": 2.35, "percent_on_the_guest": 71}}, "0": {"no_atom_moved_in_this_functional": true, "nearest_atoms_Å": {"O": [2.02, 2.05, 2.06, 2.14, 2.15, 2.2, 2.21]}, "guest_off_its_site_Å": 0.04, "largest_move_of_a_host_atom_Å": 0.07, "the_cell's_moment_μB": 2, "moment_on_the_guest_μB": 1.68, "highest_filled_orbital": {"eV": 1.94, "percent_on_the_guest": 72}, "lowest_empty_orbital": {"eV": 3.78, "percent_on_the_guest": 72}}, "-1": {"nearest_atoms_Å": {"O": [2.03, 2.07, 2.12, 2.17, 2.24, 2.24, 2.69]}, "guest_off_its_site_Å": 0.2, "largest_move_of_a_host_atom_Å": 0.24, "the_cell's_moment_μB": 3, "moment_on_the_guest_μB": 2.52, "highest_filled_orbital": {"eV": 2.73, "percent_on_the_guest": 78}, "lowest_empty_orbital": {"eV": 4.77, "percent_on_the_guest": 29}}, "-4": {"nearest_atoms_Å": {"O": [2.1, 2.15, 2.17, 2.23, 2.28], "Hf": [2.72, 2.73]}, "guest_off_its_site_Å": 0.65, "largest_move_of_a_host_atom_Å": 0.93, "the_cell's_moment_μB": 0, "highest_filled_orbital": {"eV": 3.47, "percent_on_the_guest": 67}, "lowest_empty_orbital": {"eV": 4.89, "percent_on_the_guest": 2}}}}, "HSE06": {"moments_and_shares": "Hirshfeld's and Voronoi's, in our DFT code", "nearest_atoms_of_the_replaced_atom_Å": {"O": [2.04, 2.05, 2.13, 2.14, 2.16, 2.24, 2.25]}, "by_charge": {"+2": {"nearest_atoms_Å": {"O": [1.82, 1.85, 1.94, 1.99, 2.01, 2.17, 2.26]}, "guest_off_its_site_Å": 0.06, "largest_move_of_a_host_atom_Å": 0.23, "the_cell's_moment_μB": 0, "highest_filled_orbital": {"eV": -0.1, "percent_on_the_guest": 0}, "lowest_empty_orbital": {"eV": 3.23, "percent_on_the_guest": 60}}, "+1": {"nearest_atoms_Å": {"O": [1.88, 1.93, 2.0, 2.05, 2.08, 2.18, 2.26]}, "guest_off_its_site_Å": 0.07, "largest_move_of_a_host_atom_Å": 0.15, "the_cell's_moment_μB": 1, "moment_on_the_guest_μB": 0.81, "highest_filled_orbital": {"eV": 1.42, "percent_on_the_guest": 58}, "lowest_empty_orbital": {"eV": 3.69, "percent_on_the_guest": 59}}, "0": {"nearest_atoms_Å": {"O": [2.01, 2.04, 2.04, 2.12, 2.14, 2.19, 2.2]}, "guest_off_its_site_Å": 0.04, "largest_move_of_a_host_atom_Å": 0.08, "the_cell's_moment_μB": 2, "moment_on_the_guest_μB": 1.61, "highest_filled_orbital": {"eV": 1.85, "percent_on_the_guest": 60}, "lowest_empty_orbital": {"eV": 5.13, "percent_on_the_guest": 60}}, "-1": {"nearest_atoms_Å": {"O": [2.01, 2.05, 2.11, 2.15, 2.23, 2.23, 2.69]}, "guest_off_its_site_Å": 0.22, "largest_move_of_a_host_atom_Å": 0.23, "the_cell's_moment_μB": 3, "moment_on_the_guest_μB": 2.42, "highest_filled_orbital": {"eV": 2.81, "percent_on_the_guest": 67}, "lowest_empty_orbital": {"eV": 5.98, "percent_on_the_guest": 12}}, "-4": {"nearest_atoms_Å": {"O": [2.09, 2.14, 2.17, 2.22, 2.27], "Hf": [2.73, 2.73]}, "guest_off_its_site_Å": 0.63, "largest_move_of_a_host_atom_Å": 0.92, "the_cell's_moment_μB": 0, "highest_filled_orbital": {"eV": 3.92, "percent_on_the_guest": 57}, "lowest_empty_orbital": {"eV": 6.08, "percent_on_the_guest": 1}}}}, "DD-RSH-CAM": {"moments_and_shares": "Hirshfeld's and Voronoi's, in our DFT code", "nearest_atoms_of_the_replaced_atom_Å": {"O": [2.05, 2.05, 2.13, 2.14, 2.15, 2.24, 2.25]}, "by_charge": {"+2": {"nearest_atoms_Å": {"O": [1.81, 1.84, 1.92, 1.97, 2.01, 2.18, 2.3]}, "guest_off_its_site_Å": 0.06, "largest_move_of_a_host_atom_Å": 0.25, "the_cell's_moment_μB": 0, "highest_filled_orbital": {"eV": -0.11, "percent_on_the_guest": 0}, "lowest_empty_orbital": {"eV": 4.27, "percent_on_the_guest": 60}}, "+1": {"nearest_atoms_Å": {"O": [1.87, 1.92, 1.99, 2.04, 2.07, 2.17, 2.27]}, "guest_off_its_site_Å": 0.07, "largest_move_of_a_host_atom_Å": 0.16, "the_cell's_moment_μB": 1, "moment_on_the_guest_μB": 0.84, "highest_filled_orbital": {"eV": 1.26, "percent_on_the_guest": 56}, "lowest_empty_orbital": {"eV": 4.78, "percent_on_the_guest": 59}}, "0": {"nearest_atoms_Å": {"O": [2.0, 2.03, 2.04, 2.12, 2.14, 2.19, 2.2]}, "guest_off_its_site_Å": 0.05, "largest_move_of_a_host_atom_Å": 0.08, "the_cell's_moment_μB": 2, "moment_on_the_guest_μB": 1.65, "highest_filled_orbital": {"eV": 1.67, "percent_on_the_guest": 58}, "lowest_empty_orbital": {"eV": 6.28, "percent_on_the_guest": 59}}, "-1": {"nearest_atoms_Å": {"O": [2.01, 2.04, 2.11, 2.16, 2.22, 2.24, 2.7]}, "guest_off_its_site_Å": 0.22, "largest_move_of_a_host_atom_Å": 0.24, "the_cell's_moment_μB": 3, "moment_on_the_guest_μB": 2.47, "highest_filled_orbital": {"eV": 2.67, "percent_on_the_guest": 67}, "lowest_empty_orbital": {"eV": 7.11, "percent_on_the_guest": 6}}, "-4": {"nearest_atoms_Å": {"O": [2.09, 2.14, 2.18, 2.24, 2.27], "Hf": [2.72, 2.72]}, "guest_off_its_site_Å": 0.65, "largest_move_of_a_host_atom_Å": 0.92, "the_cell's_moment_μB": 0, "highest_filled_orbital": {"eV": 4.17, "percent_on_the_guest": 59}, "lowest_empty_orbital": {"eV": 7.19, "percent_on_the_guest": 1}}}}}, "structure": {"host": {"relaxed_in": "r²SCAN", "relaxed_by": "our DFT code", "cell": {"a": 5.113, "b": 5.182, "c": 5.295, "beta": 99.47}, "sites": [["Hf", "4e", 0.2237, 0.0419, 0.2917], ["O", "4e", 0.052, 0.7423, 0.5215], ["O", "4e", 0.4299, 0.1661, 0.6561]], "starting_structure": "a measured one from the Crystallography Open Database"}, "defect_in_r²SCAN": {"supercell_vectors_Å": [[5.978, -5.182, -5.23], [5.978, 5.182, -5.23], [3.385, 0.0, 10.441]], "the_16_nearest_atoms_from_the_guest_by_charge_Å": {"+2": [["O", 1.08, 1.37, -0.63], ["O", 1.52, -1.06, 0.25], ["O", -0.62, -1.38, -1.25], ["O", -1.5, 1.02, 0.89], ["O", 0.65, 0.57, 1.84], ["O", -1.12, 1.0, -1.59], ["O", -1.09, -1.56, 1.23], ["Hf", 2.44, -0.45, 2.23], ["Hf", 0.37, 2.15, -2.64], ["Hf", -0.46, 2.16, 2.63], ["Hf", -2.28, 2.58, -0.44], ["Hf", -2.25, -2.63, -0.38], ["Hf", -2.7, -0.51, 2.21], ["Hf", -1.83, -0.45, -3.04], ["O", -3.44, -1.15, 0.35], ["O", 2.12, -1.96, -2.3]], "+1": [["O", 1.09, 1.4, -0.7], ["O", 1.56, -1.13, 0.25], ["O", 0.68, 0.59, 1.81], ["O", -1.54, 1.03, 0.92], ["O", -0.62, -1.47, -1.35], ["O", -1.13, 0.98, -1.61], ["O", -1.1, -1.58, 1.2], ["Hf", 2.43, -0.47, 2.17], ["Hf", -0.47, 2.13, 2.61], ["Hf", 0.39, 2.12, -2.64], ["Hf", -2.27, 2.55, -0.45], ["Hf", -2.23, -2.61, -0.42], ["Hf", -2.69, -0.5, 2.17], ["Hf", -1.81, -0.47, -3.05], ["O", -3.44, -1.15, 0.3], ["O", 1.25, -1.97, 2.88]], "0": [["O", 1.69, -1.07, 0.22], ["O", 1.19, 1.49, -0.74], ["O", 0.75, 0.66, 1.8], ["O", -1.56, 1.1, 0.95], ["O", -0.61, -1.47, -1.44], ["O", -1.05, -1.55, 1.16], ["O", -1.11, 1.01, -1.62], ["Hf", 2.48, -0.43, 2.12], ["Hf", -0.42, 2.16, 2.58], ["Hf", -2.19, -2.57, -0.47], ["Hf", 0.46, 2.14, -2.62], ["Hf", -2.2, 2.58, -0.46], ["Hf", -2.63, -0.44, 2.14], ["O", -3.38, -1.1, 0.26], ["Hf", -1.76, -0.44, -3.07], ["O", 1.3, -1.93, 2.85]], "-1": [["O", 1.75, -1.01, 0.11], ["O", 0.73, 0.78, 1.78], ["O", 1.08, 1.59, -0.89], ["O", -1.16, -1.5, 1.05], ["O", -1.69, 1.21, 0.83], ["O", -0.74, -1.36, -1.62], ["O", -1.33, 1.26, -1.96], ["Hf", 2.43, -0.36, 2.0], ["Hf", -0.5, 2.25, 2.43], ["Hf", -2.73, -0.34, 2.0], ["Hf", -2.27, -2.46, -0.62], ["O", 1.22, -1.85, 2.71], ["Hf", -2.25, 2.64, -0.62], ["Hf", 0.35, 2.21, -2.77], ["O", -3.48, -1.0, 0.13], ["Hf", -1.84, -0.31, -3.22]], "-4": [["O", 1.29, 1.22, 1.11], ["O", 1.74, -1.19, -0.4], ["O", -1.04, -1.81, 0.58], ["O", 1.1, 1.36, -1.39], ["O", -1.93, 1.12, 0.47], ["Hf", -0.41, 1.91, 1.89], ["Hf", 2.27, -0.51, 1.44], ["O", -0.72, -1.64, -2.12], ["O", -1.29, 1.03, -2.46], ["Hf", -2.53, -0.54, 1.54], ["O", 1.26, -2.09, 2.31], ["Hf", -2.16, 2.39, -1.09], ["O", -3.38, -1.23, -0.32], ["Hf", -2.18, -2.69, -1.08], ["O", -1.04, 3.53, 0.55], ["Hf", 0.45, 1.95, -3.23]]}}}, "notes": {"on all the methods": ["Charges from +2 to −4 were calculated, in a supercell of 72 atoms whose images lie 9.5 Å apart. There, at one mean-value k-point, away from Γ, VASP relaxed 122 defect structures with PBEsol, and then, with r²SCAN, the best at each charge that the defect held. A relaxation stops, often at its first step in the second functional, once it is predicted to gain under 4 meV more in the first or 8 meV in the second (16 after its first step), and that gain is counted. One that runs out of steps may have up to 50 meV left. The size correction (after Kumagai and Oba) uses a static permittivity of 15 to 20 by axis. Of the structures in PBEsol, 44 began from random distortions, at charges of +2, +1, 0, −1, −2, −3 and −4. Where PBEsol left other forms near the best there, the lowest few were relaxed in r²SCAN too. Last, 13 in PBEsol began from the best structure of a nearby charge. That stage found no clearly lower state that is counted. Since the first supercell's size can decide between close structures, one more of them, at a charge of −4, was relaxed in r²SCAN in a larger one too. No clearly lower state came of that.", "Only the nearest neighbours are listed, so longer bonds may be left out.", "Every value leaves out spin–orbit coupling, which in r²SCAN hardly changes the host's gap.", "The host was relaxed with its symmetry kept. On a coarser k-mesh that both codes took, VASP's gap with the supercell's PAW files differs from our DFT code's in HSE06 by −0.087 eV (−1.5%), and in DD-RSH-CAM by −0.165 eV (−2.4%). The conduction-band bottom is set by our DFT code's gap, so depths below it from VASP's cells would change by as much against VASP's own.", "DD-RSH-CAM's share of exact exchange comes from the electronic permittivity in r²SCAN, and wasn't made self-consistent. Fitted to the screening in the random-phase approximation on r²SCAN's bands, its inverse range is 1.51 Å⁻¹.", "The search can still miss a lower structure. In 91 settled defects of a random sample, twelve further random starting structures at each charge that they held lowered the least energy at some Fermi level by over 0.1 eV in 11, in r²SCAN's first supercell. The median of those falls was 0.4 eV (17% of the gap), and the largest 1.9 eV. Counting unstable charges too, 27 of 424 states fell by over 0.1 eV. This record's values include no such further random structures.", "To scale any error here, 0.1 eV is 1.8% of this crystal's gap in HSE06. The tests and other runs of ours that the methods' notes cite mostly used earlier builds of the programs."], "on r²SCAN": ["Aligned by the mean electrostatic potential, HSE06's valence-band top lies 0.70 eV below r²SCAN's, and its conduction-band bottom 0.43 eV above r²SCAN's, whose gap is 4.55 eV with the supercell's settings. Unless it is said below, a deep level stays put while those edges move, so its depth changes by that edge's shift.", "With r²SCAN, VASP also relaxed the states that are stable or nearly so in a larger supercell, of 144 atoms whose images lie 12.4 Å apart, and corrected them likewise. That changed their energies by 0.00 eV at +2, +0.01 eV at +1, 0.00 eV at 0, +0.03 eV at −1, +0.01 eV at −2, +0.03 eV at −3 and +0.09 eV at −4. The results include those changes, while the structures and the relaxation that follows a capture are the first cell's. Any other charge takes the change of the nearest one that was repeated. Counting from the valence-band top, the first cell alone gave (+2/+1) at 2.10 eV; (+1/0) at 2.66 eV; (0/−1) at 3.92 eV; (−1/−4) at 5.48 eV.", "The level (−1/−4) takes more than one electron at once, but there the charge −2 lies 0.06 eV higher and −3 lies 0.02 eV higher, so near that a negative U isn't shown.", "At a charge of +2, it has 7 O at 1.85 to 2.26 Å, where Hf had 7 O at 2.04 to 2.25 Å. At a charge of +1, with one unpaired electron and 92% of the atoms' spin on one Mo, it has 7 O at 1.91 to 2.27 Å, where Hf had 7 O at 2.04 to 2.25 Å. At a charge of 0, with two unpaired electrons and 90% of the atoms' spin on one Mo, it has 7 O at 2.02 to 2.21 Å, where Hf had 7 O at 2.04 to 2.25 Å. At a charge of −1, with three unpaired electrons and 90% of the atoms' spin on one Mo, it has 6 O at 2.03 to 2.24 Å, where Hf had 7 O at 2.04 to 2.25 Å (of which 1 O is now 2.69 Å away). At a charge of −4, it has 5 O at 2.10 to 2.28 Å, where Hf had 7 O at 2.04 to 2.25 Å (of which 2 O are now 2.77 to 2.96 Å away), and lies 0.6 Å off the site, and one O atom has moved 0.9 Å off its site.", "At a charge of +1 the defect can capture an electron from the conduction-band bottom, which frees 3.03 eV. The atoms then move, by 1.8 amu^½ Å in mass-weighted distance, and give 0.97 eV to phonons, so the emission peaks at 2.06 eV. Of that relaxation, 0.33 eV is the correction for the cell's size, mostly for the ions' polarisation beyond it. The motion and its forces are only those within the cell. By the forces that set off that motion, the phonons' mean energy is 78 meV, and so the Huang–Rhys factor is 12. That makes the band 0.65 eV wide at half its height in the cold, and 0.68 eV at 300 K. The two states' parabolas cross 1.1 eV up, which is the classical barrier to capture without light. Any error in HSE06's gap passes into these energies. Stiff modes rule the phonons' mean energy, so the Huang–Rhys factor is a lower bound. This isn't the light of a transition within Mo's own d or f shells, which wasn't calculated. In our tests of an earlier version of this method in GaN, emission peaks were 0.15 to 0.9 eV too low, or 4 to 26% of its gap.", "Where Mo has a partly filled d or f shell, its levels are less sure, since r²SCAN misplaces such a shell. That near the conduction-band bottom, and at so high a charge, (−1/−4) may not lie in the gap at all, given the error of the correction for the cell's size.", "O₂ is taken as no richer than at 1000 K and 1 bar, and all else is at 0 K. With the Fermi level less than 2.01 eV above the valence-band top, or less than 1.01 eV below the conduction-band bottom, its energy is below zero, so it would form until it had pushed the Fermi level back.", "The level (−1/−4) lies inside r²SCAN's own conduction band, and would leave the gap if it moved with that edge to HSE06's. HSE06 often makes so wide a gap too narrow, by a few tenths of an eV or, in the widest, by over 2 eV, so levels may lie further from one edge or both than is given, and one just inside the true gap may be missed. The edges' error also passes into the formation energies of charged states, and of those with a shallow or localised carrier.", "The chemical potentials rest on energies at 0 K in r²SCAN, by our DFT code, of the elements, the host and any competing phases, each relaxed within its symmetry and searched for lower magnetic states in small cells. Those phases were picked from lists of known and predicted crystals by earlier calculations and learned potentials' estimates, so one may have been missed. Unmeasured cells that seem to be only the host with a little of the guest weren't counted.", "The formation energy depends only on the difference between the two chemical potentials, and other pairs may give the same."], "on HSE06": ["Our DFT code then relaxed the perfect cell and seven of the defect's structures in HSE06, on the same lattice. The perfect cell's atoms hardly moved. The valence-band top and the gap of 5.72 eV are HSE06's by our DFT code for the crystal's own cell, whose atoms were relaxed likewise, but on a k-mesh and with its symmetry kept. That widened the gap by 0.04 eV.", "At each structure's end our DFT code searched for a lower electronic state, with the net spin free. The atoms were held in that search, so it can miss a state that is lower only once they have moved. For the states that count it found none more than 0.03 eV lower.", "With r²SCAN, VASP also relaxed the states that are stable or nearly so in a larger supercell, of 144 atoms whose images lie 12.4 Å apart, and corrected them likewise. That changed their energies by 0.00 eV at +2, +0.01 eV at +1, 0.00 eV at 0, +0.03 eV at −1, +0.01 eV at −2, +0.03 eV at −3 and +0.09 eV at −4. HSE06 wasn't run in that cell, and its energies at those charges are given the same changes. Any other charge takes the change of the nearest one that was repeated.", "As the Fermi level rises through the gap, the defect's charge goes from +2 to +1, then 0, then −1, then −4. (+2/+1) lies 1.99 eV above the valence-band top and 3.74 eV below the conduction-band bottom. (+1/0) lies 2.61 eV above the valence-band top and 3.12 eV below the conduction-band bottom. (0/−1) lies 3.98 eV above the valence-band top and 1.75 eV below the conduction-band bottom. (−1/−4) lies 5.70 eV above the valence-band top and 0.02 eV below the conduction-band bottom. It takes more than one electron at once, but there the charge −2 lies 0.06 eV higher and −3 lies 0.04 eV higher, so near that a negative U isn't shown.", "Counting from the valence-band top, the study from r²SCAN's energies, in HSE06's gap of 5.68 eV on r²SCAN's structure, has (+2/+1) at 2.11 eV; (+1/0) at 2.66 eV; (0/−1) at 3.94 eV; (−1/−4) at 5.50 eV.", "At a charge of +2, it has 7 O at 1.82 to 2.26 Å, where Hf had 7 O at 2.04 to 2.24 Å. At a charge of +1, with one unpaired electron and 82% of the atoms' spin on one Mo, it has 7 O at 1.88 to 2.26 Å, where Hf had 7 O at 2.04 to 2.24 Å. At a charge of 0, with two unpaired electrons and 81% of the atoms' spin on one Mo, it has 7 O at 2.01 to 2.20 Å, where Hf had 7 O at 2.04 to 2.24 Å. At a charge of −1, with three unpaired electrons and 81% of the atoms' spin on one Mo, it has 6 O at 2.01 to 2.23 Å, where Hf had 7 O at 2.04 to 2.24 Å (of which 1 O is now 2.69 Å away). At a charge of −4, it has 5 O at 2.09 to 2.27 Å, where Hf had 7 O at 2.04 to 2.24 Å (of which 2 O are now 2.77 to 2.96 Å away), and lies 0.6 Å off the site, and one O atom has moved 0.9 Å off its site.", "The defect's own relaxation in HSE06 gained 0.04 eV at +2, 0.02 eV at +1, 0.01 eV at 0, 0.01 eV at −1, 0.01 eV at −2, 0.01 eV at −3 and 0.01 eV at −4.", "At a charge of +1 the defect can capture an electron from the conduction-band bottom, which frees 3.12 eV. The atoms then move, by 1.8 amu^½ Å in mass-weighted distance, and give 1.07 eV to phonons, so the emission peaks at 2.05 eV. Of that relaxation, 0.34 eV is the correction for the cell's size, mostly for the ions' polarisation beyond it. The motion and its forces are only those within the cell. By the forces that set off that motion, the phonons' mean energy is 81 meV, and so the Huang–Rhys factor is 13. That makes the band 0.70 eV wide at half its height in the cold, and 0.73 eV at 300 K. The two states' parabolas cross 0.98 eV up, which is the classical barrier to capture without light. Any error in HSE06's gap passes into these energies. Stiff modes rule the phonons' mean energy, so the Huang–Rhys factor is a lower bound. This isn't the light of a transition within Mo's own d or f shells, which wasn't calculated. This hybrid's light, as it's calculated here, wasn't checked against measurement.", "Where Mo has a partly filled d or f shell, its levels are less sure, since its starting structures and spins come from semilocal functionals, and a hybrid too can misplace such a shell. That near the conduction-band bottom, and at so high a charge, (−1/−4) may not lie in the gap at all, given the error of the correction for the cell's size.", "HSE06 often makes so wide a gap too narrow, by a few tenths of an eV or, in the widest, by over 2 eV, so levels may lie further from one edge or both than is given, and one just inside the true gap may be missed."], "on DD-RSH-CAM": ["Our DFT code then relaxed the perfect cell and seven of the defect's structures in DD-RSH-CAM, on the same lattice. The perfect cell's atoms moved by up to 0.02 Å, which gained 0.04 eV, and the defect's structures were given the same moves beforehand. The valence-band top and the gap of 6.84 eV are DD-RSH-CAM's by our DFT code for the crystal's own cell, whose atoms were relaxed likewise, but on a k-mesh and with its symmetry kept. That widened the gap by 0.09 eV. DD-RSH-CAM's share of exact exchange falls from 100% at short range to 22% at long range, which is the inverse of the crystal's electronic permittivity, and is half way between at 0.3 Å. Where a band edge is made of d levels whose shell isn't full, DD-RSH-CAM's gap can be far too wide: by 1 to 3 eV in the monoxides from MnO to NiO (Liu et al., 2020, J. Phys.: Condens. Matter 32, 015502). In our tests it is 0.7 eV too wide in TiO₂, whose shell is empty, and in LiCoO₂, whose cobalt has no moment, it is 6.5 eV where HSE06 gives 4.2.", "At each structure's end our DFT code searched for a lower electronic state, with the net spin free. The atoms were held in that search, so it can miss a state that is lower only once they have moved. For the states that count it found none more than 0.03 eV lower.", "With r²SCAN, VASP also relaxed the states that are stable or nearly so in a larger supercell, of 144 atoms whose images lie 12.4 Å apart, and corrected them likewise. That changed their energies by 0.00 eV at +2, +0.01 eV at +1, 0.00 eV at 0, +0.03 eV at −1, +0.01 eV at −2, +0.03 eV at −3 and +0.09 eV at −4. DD-RSH-CAM wasn't run in that cell, and its energies at those charges are given the same changes. Any other charge takes the change of the nearest one that was repeated.", "As the Fermi level rises through the gap, the defect's charge goes from +2 to +1, then 0, then −1, then −4. (+2/+1) lies 2.44 eV above the valence-band top and 4.40 eV below the conduction-band bottom. (+1/0) lies 3.05 eV above the valence-band top and 3.79 eV below the conduction-band bottom. (0/−1) lies 4.48 eV above the valence-band top and 2.37 eV below the conduction-band bottom. (−1/−4) lies 6.58 eV above the valence-band top and 0.26 eV below the conduction-band bottom. It takes more than one electron at once, but there the charge −2 lies 0.06 eV higher and −3 lies 0.08 eV higher, so near that a negative U isn't shown.", "Counting from the valence-band top, the study from r²SCAN's energies, in HSE06's gap of 5.7 eV, has (+2/+1) at 2.11 eV; (+1/0) at 2.66 eV; (0/−1) at 3.94 eV; (−1/−4) at 5.50 eV. That puts (+2/+1) 3.58 eV, (+1/0) 3.03 eV, (0/−1) 1.74 eV and (−1/−4) 0.18 eV below HSE06's conduction-band bottom.", "At a charge of +2, it has 7 O at 1.81 to 2.30 Å, where Hf had 7 O at 2.04 to 2.25 Å. At a charge of +1, with one unpaired electron and 84% of the atoms' spin on one Mo, it has 7 O at 1.87 to 2.27 Å, where Hf had 7 O at 2.04 to 2.25 Å. At a charge of 0, with two unpaired electrons and 82% of the atoms' spin on one Mo, it has 7 O at 2.00 to 2.20 Å, where Hf had 7 O at 2.04 to 2.25 Å. At a charge of −1, with three unpaired electrons and 82% of the atoms' spin on one Mo, it has 6 O at 2.01 to 2.24 Å, where Hf had 7 O at 2.04 to 2.25 Å (of which 1 O is now 2.70 Å away). At a charge of −4, it has 5 O at 2.09 to 2.27 Å, where Hf had 7 O at 2.04 to 2.25 Å (of which 2 O are now 2.79 to 2.99 Å away), and lies 0.7 Å off the site, and one O atom has moved 0.9 Å off its site.", "The defect's own relaxation in DD-RSH-CAM gained 0.12 eV at +2, 0.04 eV at +1, 0.01 eV at 0, 0.02 eV at −1, 0.02 eV at −2, 0.01 eV at −3 and 0.02 eV at −4.", "At a charge of +1 the defect can capture an electron from the conduction-band bottom, which frees 3.79 eV. The atoms then move, by 1.8 amu^½ Å in mass-weighted distance, and give 1.17 eV to phonons, so the emission peaks at 2.62 eV. Of that relaxation, 0.35 eV is the correction for the cell's size, mostly for the ions' polarisation beyond it. The motion and its forces are only those within the cell. By the forces that set off that motion, the phonons' mean energy is 84 meV, and so the Huang–Rhys factor is 14. That makes the band 0.74 eV wide at half its height in the cold, and 0.77 eV at 300 K. The two states' parabolas cross 1.5 eV up, which is the classical barrier to capture without light. Any error in DD-RSH-CAM's gap passes into these energies. Stiff modes rule the phonons' mean energy, so the Huang–Rhys factor is a lower bound. This isn't the light of a transition within Mo's own d or f shells, which wasn't calculated. This hybrid's light, as it's calculated here, wasn't checked against measurement.", "Where Mo has a partly filled d or f shell, its levels are less sure, since its starting structures and spins come from semilocal functionals, and a hybrid too can misplace such a shell. That near the conduction-band bottom, and at so high a charge, (−1/−4) may not lie in the gap at all, given the error of the correction for the cell's size."]}, "run_times": ["HSE06 single point, with a search for lower states, in our DFT code (72 atoms): 380 s on 8 vCPUs (AMD EPYC).", "HSE06 relaxation, with a search for lower states, in our DFT code (72 atoms): 234 s on 8 vCPUs (AMD EPYC).", "HSE06 band edges of the host in our DFT code (12 atoms): 18 s on 16 vCPUs (AMD EPYC).", "HSE06 relaxation of the host's own cell in our DFT code (12 atoms): 77 s on 8 vCPUs (AMD EPYC).", "HSE06 band edges of the host in our DFT code (12 atoms): 34 s on 8 vCPUs (AMD EPYC).", "HSE06 relaxation, with a search for lower states, in our DFT code, 3 runs (72 atoms): 26 to 30 s each on one H100.", "HSE06 relaxation, with a search for lower states, in our DFT code, 4 runs (72 atoms): 25 to 36 s each on one H200.", "DD-RSH-CAM single point, with a search for lower states, in our DFT code (72 atoms): 658 s on 8 vCPUs (AMD EPYC).", "DD-RSH-CAM relaxation, with a search for lower states, in our DFT code (72 atoms): 457 s on 8 vCPUs (AMD EPYC).", "DD-RSH-CAM band edges of the host in our DFT code (12 atoms): 44 s on 16 vCPUs (AMD EPYC).", "DD-RSH-CAM relaxation of the host's own cell in our DFT code (12 atoms): 110 s on 8 vCPUs (AMD EPYC).", "DD-RSH-CAM band edges of the host in our DFT code (12 atoms): 155 s on 8 vCPUs (Intel Xeon).", "DD-RSH-CAM relaxation, with a search for lower states, in our DFT code, 3 runs (72 atoms): 39 to 55 s each on one H200.", "DD-RSH-CAM relaxation, with a search for lower states, in our DFT code, 4 runs (72 atoms): 50 to 60 s each on one H100.", "HSE06 single point, with a search for lower states, in our DFT code (72 atoms): 23 s on one H100.", "DD-RSH-CAM single point, with a search for lower states, in our DFT code (72 atoms): 39 s on one H100.", "HSE06 single point of a reference in our DFT code, 2 runs (1 to 2 atoms): 21 to 61 s each on 8 vCPUs (AMD EPYC).", "r²SCAN single point, with a search for lower states, in our DFT code, 6 runs (72 atoms): 46 to 103 s each on 8 vCPUs (AMD EPYC).", "r²SCAN single point of a reference in our DFT code, 2 runs (1 to 2 atoms): 4 to 7 s each on 8 vCPUs (AMD EPYC).", "G₀W₀ of the host in our DFT code (12 atoms): 7 s on 32 vCPUs (AMD EPYC).", "G₀W₀ of a doped supercell in our DFT code (72 atoms): 72 s on 16 vCPUs (AMD EPYC)."]}